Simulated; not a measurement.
{"formula": "Ag2CdSiSeS3", "space_group": "Cm", "property": "surface energy and band edges", "of": {"face": "(0 0 1)", "terminations": ["half a plane of Ag, with 2 S at 1.53 Å beneath it as cut", "half a plane of Ag, with Se at 1.59 Å beneath it as cut"]}, "method": {"name": "r²SCAN on a slab", "program": "dft"}, "notes": ["The cut leaves half of one plane on each side, and a face that ends in a whole plane can have very different values.", "The cut breaks 9.5 Ag–S (2.53 to 2.55 Å) and 3.2 Ag–Se (2.69 Å) bonds per nm², for the two new faces together.", "The slab's two sides differ, so its energy and stress are their means, and any pair of numbers is in the order of the terminations.", "The slab is bare and stoichiometric. A learned potential (PET-OMat) chose its cut.", "The remaining notes are on the crystal's structure and ground state.", "r²SCAN puts Cu's and Ag's filled d levels too high, so such a compound's gap is typically 0.6 to 1.1 eV too narrow, and can close."], "caution": "Some of these results are doubtful; see the notes after them.", "structure": {"cell": {"a": 8.005, "b": 7.876, "c": 7.055, "beta": 124.02}, "sites": [["Ag", "4b", 0, 0.2284, 0], ["Cd", "2a", 0.4811, 0, 0.4862], ["Si", "2a", 0.9773, 0, 0.4823], ["Se", "2a", 0.321, 0, 0.7285], ["S", "2a", 0.8676, 0, 0.6972], ["S", "4b", 0.3756, 0.2827, 0.2621]], "relaxed_in": "r²SCAN", "starting_structure": "a calculated one from the Open Quantum Materials Database", "slab": {"atoms": 32, "thickness_A": 23.4, "surface_cell": {"a": 5.61, "b": 5.61, "gamma": 90.9}}}, "values": {"mean_surface_energy_J_per_m2": null, "ionisation_energy_eV": null, "electron_affinity_eV": null}, "ground_state": {"method": "r²SCAN", "program": "dft", "energy_above_hull_meV_per_atom": 25, "magnetic_order": "none"}, "notes_on_the_results": {"notes": ["As cut, the slab has an electric field inside, from a polar cut or from charge that passes between its sides, and it wasn't relaxed. Another termination of this face needn't have one. Such a field tilts a slab's levels, and makes its energy depend on its thickness. So its figures are unreliable, and none is given as a value."], "on_the_method": {"known_error": "None applies, since it gives no value."}}, "run_times": {"this_property": ["The learned potential PET-OMat, first guess at the structure, which DFT may not use (8 atoms): 9 s on 4 vCPUs (Intel Xeon).", "The learned potential PET-OMat, screening and relaxations of candidate slabs, 4 runs (at most 128 atoms): from 50 s (1 face) to 3.8 min (13 faces) on 16 vCPUs, summing to 7.7 min.", "r²SCAN single point, 23 runs: from 23 s (48 atoms, 4 k-points, cell with vacuum) to 5.5 min (64 atoms, 50 k-points, cell with vacuum) on 16 vCPUs, summing to 36 min.", "r²SCAN single point, 6 runs: from 7 s (8 atoms, 63 k-points) to 54 s (24 atoms, 9 k-points, cell with vacuum) on 4 vCPUs, summing to 2.8 min.", "r²SCAN relaxation in a fixed cell, 9 runs (cell with vacuum): from 29 s (24 atoms, 9 k-points, 5 steps) to 2.4 min (64 atoms, 6 k-points, 11 steps) on 16 vCPUs, summing to 14 min.", "r²SCAN single point with band energies, 4 runs (cell with vacuum): from 56 s (40 atoms, 9 k-points, bands at 20 k-points) to 3.3 min (64 atoms, 15 k-points, bands at 22 k-points) on 16 vCPUs (AMD EPYC), summing to 8.3 min.", "r²SCAN single point with band energies, 2 runs (8 atoms, bands at 1 k-point): 9 s (45 k-points) and 13 s (75 k-points) on 4 vCPUs (AMD EPYC).", "HSE06 single point with band energies (8 atoms, 75 k-points, bands at 3 k-points): 36 s on 16 vCPUs (AMD EPYC).", "HSE06 single point, 2 runs (48 atoms, cell with vacuum): 35 min (4 k-points) and 41 min (6 k-points) on 16 vCPUs (AMD EPYC).", "Together these used 38 vCPU-hours.", "These runs were for 6 cuts of its faces together."]}}